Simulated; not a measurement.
{"formula": "GeP3", "space_group": "R-3m", "property": "relaxed structure and formation energy", "method": {"name": "r²SCAN+rVV10", "program": "dft", "known_error": "On layered crystals in our tests, it missed measured formation enthalpies by 0.08 eV per atom and volumes by 1.9% on average. Its competing phases and elements may have used any of our builds. Put on one zero, their energies agreed within 0.13 meV per atom in nine of ten, but about one magnetic run in fifty ended in another state."}, "notes": ["A learned potential took the relaxation's first steps, and DFT finished it. No distortion of lower symmetry was looked for, except any that an order of spins or orbitals brings, so the crystal may be unstable against one.", "The hull is built from a list of measured and predicted phases of these elements, in the same method. Most of those were relaxed by a learned potential and then loosely by DFT, which in a few left the potential's cell as it was.", "The states at the Fermi level are averaged over about 0.1 eV.", "The formation energy is relative to diamond Ge and black P (measured enthalpies usually start from red P or else from white P, which lies higher).", "Our list of phases has no other structure of this formula, so none was compared."], "structure": {"cell": {"a": 7.05, "c": 9.935}, "sites": [["Ge", "6c", 0, 0, 0.2361], ["P", "18h", 0.1589, 0.8411, 0.554]], "relaxed_in": "r²SCAN+rVV10", "before_relaxation": {"source": "a measured one from the Crystallography Open Database", "space_group": "R-3m", "cell": {"a": 7.05, "c": 9.932}, "sites": [["Ge", "6c", 0, 0, 0.231], ["P", "18h", 0.1517, 0.8483, 0.5513]]}}, "values": {"formation_energy_eV_per_atom": 0.006, "energy_above_hull_meV_per_atom": 16, "cohesive_energy_eV_per_atom": 3.67, "band_gap_eV": 0.0, "states_at_fermi_level_per_eV_per_atom": 0.2, "unenhanced_sommerfeld_coefficient_mJ_per_K2_per_mol_of_atoms": 0.47, "density_g_per_cm3": 3.86, "volume_Å3_per_atom": 17.82, "magnetic_order": "none", "dimensions_of_bonding": 3, "is_polar": false, "nearest_neighbours_Å": {"P–P": 2.22, "Ge–P": 2.46}, "neighbours": {"Ge": "6 P (3 at 2.46 and 3 at 2.85 Å)", "P": "2 P at 2.22 Å (99° apart) and 2 Ge at 2.46 and 2.85 Å"}, "lowest_mixture_of_other_formulas": [{"formula": "GeP", "space_group": "C2/m", "share_of_atoms": 0.5, "formation_energy_eV_per_atom": -0.021, "structure_is_from": "the Materials Project"}, {"formula": "P", "share_of_atoms": 0.5}], "energy_above_that_mixture_meV_per_atom": 16}, "measured": ["Measured at an unlisted temperature: a = 7.050 Å and c = 9.932 Å (Gullman and Olofsson, Journal of Solid State Chemistry 5, 441, 1972; COD 1527464). The relaxed volume is the same. In the measured cell, the relaxed fractional coordinates put every atom within 0.10 Å of its measured place. One P atom's 2 nearest P in the measured crystal lie at a mean of 2.11 Å, and in the relaxed one the same atoms lie at a mean of 2.22 Å. Either the calculation or the measurement may be at fault, since published coordinates are often much less sure than the cell.", "Measured: volume 17.81 Å³/atom (diffraction)."], "notes_on_the_results": {"notes": ["Through its 6 P, Ge shares corners with 6 Ge (Ge–P–Ge 163°).", "The strongest bonds, judged by their lengths, form layers, but the longer bonds between those, of which the shortest is Ge–P at 2.85 Å, add up to enough for the network to count as three-dimensional. They wouldn't if all were about 0.1 Å longer, so calling it three-dimensional says little about how firmly the layers hold.", "The relaxed crystal is itself among the listed phases, one from the Materials Project, and the Materials Project or the COD lists a sample in its space group.", "No moments survive from a start with parallel spins."]}, "run_times": {"relaxation_and_ground_state": ["r²SCAN+rVV10 single point, 3 runs (8 atoms): from 3 s (256 k-points, light settings) to 9 s (256 k-points, spin-polarised, light settings) on 4 vCPUs, summing to 17 s.", "r²SCAN+rVV10 relaxation (8 atoms, 7×7×7 k-mesh, 8 steps): 18 s on 4 vCPUs (Intel Xeon Platinum 8488C).", "r²SCAN+rVV10 relaxation (8 atoms, 720 k-points, 6 steps): 21 s on 16 vCPUs (Intel Xeon).", "r²SCAN+rVV10 single point with band energies (8 atoms, 400 k-points, bands at 182 k-points): 8 s on 4 vCPUs (AMD EPYC 9R45).", "Together these used 8.5 vCPU-minutes."]}}